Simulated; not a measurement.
{"formula": "RhSbTe", "space_group": "P2_13", "property": "lattice thermal conductivity", "of": {"temperature_K": 300}, "method": {"name": "the phonons' Boltzmann equation with three-phonon, four-phonon and isotope scattering, and wave-like tunnelling between branches, on forces from r²SCAN", "program": "The DFT code, phono3py 4.13 and FourPhonon 1.3, with our own scripts for the force constants", "known_error": "In our test of r²SCAN near 300 K on 44 crystals that are bonded in three dimensions, it lay typically 13% above single crystals' measured values and 50% above polycrystals', and one in ten was off by a factor of 2."}, "notes": ["The conductivity is a mean over directions, for the perfect lattice as it is at 0 K, whether or not that survives to this temperature.", "The force constants were fitted to the forces in 90 randomly displaced supercells, with Born charges found by perturbation theory with r²SCAN.", "The strongest bonds set the cubic forces' share, which says little of a loosely held atom.", "The carriers' medians are weighted by the heat that each mode carries, and that of the free path needn't be the product of the other two. These medians follow whichever modes still carry the heat, so more scattering can raise them.", "Branches are counted from the lowest at each wavevector.", "The phonons' mesh has 729 wavevectors, and a listed mode's share of the heat is that of all its equivalent wavevectors together. The modes nearest Γ also stand for the longer waves that the mesh misses, so their shares, and those of the lowest frequencies, depend on the mesh.", "Tunnelling between branches is in the conductivity, and is left out of the shares of the heat and of the medians.", "The grains' walls are taken to scatter every phonon.", "The crystal is taken as perfectly ordered, and any mixing of its elements on one kind of site, as in a solid solution, would usually lower the conductivity, and greatly if their masses differ widely.", "Wavevectors q are in the reciprocal axes of the conventional cell.", "The values leave out spin–orbit coupling."], "caution": "The crystal's structure or ground state is in some doubt; see the notes after the results.", "structure": {"cell": {"a": 6.448}, "sites": [["Rh", "4a", 0.0021, 0.0021, 0.0021], ["Sb", "4a", 0.6266, 0.6266, 0.6266], ["Te", "4a", 0.3738, 0.3738, 0.3738]], "relaxed_in": "r²SCAN", "starting_structure": "a calculated one from the Materials Project"}, "values": {"conductivity_W_per_m_K": 16, "isotopically_pure_conductivity_W_per_m_K": 17, "conductivity_in_100_nm_grains_W_per_m_K": 8.9, "frequency_below_which_heat_is_carried_in_100_nm_grains_cm-1": {"50%": 85, "90%": 161}, "percent_of_heat_by_the_lowest_three_branches_in_100_nm_grains": 48, "lattice_thermal_diffusivity_mm2_per_s": 9.3, "isochoric_heat_capacity_MJ_per_m3_K": 1.76, "heat_carriers": {"median_free_path_nm": 74, "median_speed_km_per_s": 2.4, "median_lifetime_ps": 28, "percent_of_heat_capacity_that_carries_half_the_heat": 2.6}, "frequency_below_which_heat_is_carried_cm-1": {"50%": 66, "90%": 145}, "percent_of_heat_by_frequency_cm-1": {"0 to 20": 4, "20 to 40": 22, "40 to 60": 16, "60 to 80": 21, "80 to 100": 9, "100 to 120": 8, "120 to 140": 8, "140 to 160": 5, "160 to 180": 4, "over 180": 3}, "percent_of_heat_by_branch": {"1": 23, "2": 23, "3": 19, "4": 4, "5": 3, "6": 1, "7 to 36": 26}, "modes_that_carry_the_most_heat": [{"branch": 3, "at": "q = (1/9, 1/9, 0)", "equivalent_wavevectors": 12, "frequency_cm-1": 39, "speed_km_per_s": 4.7, "lifetime_ps": 81, "percent_of_heat": 4.3}, {"branch": 3, "at": "q = (1/9, 0, 0)", "equivalent_wavevectors": 6, "frequency_cm-1": 30, "speed_km_per_s": 5.1, "lifetime_ps": 110, "percent_of_heat": 4.1}, {"branch": 2, "at": "q = (1/9, 1/9, 0)", "equivalent_wavevectors": 12, "frequency_cm-1": 26, "speed_km_per_s": 3.1, "lifetime_ps": 110, "percent_of_heat": 2.5}, {"branch": 1, "at": "q = (1/9, 1/9, 0)", "equivalent_wavevectors": 12, "frequency_cm-1": 21, "speed_km_per_s": 2.6, "lifetime_ps": 120, "percent_of_heat": 2.2}, {"branch": 2, "at": "q = (2/9, 1/9, 1/9)", "equivalent_wavevectors": 24, "frequency_cm-1": 41, "speed_km_per_s": 2.8, "lifetime_ps": 67, "percent_of_heat": 2.0}, {"branch": 1, "at": "q = (1/9, 0, 0)", "equivalent_wavevectors": 6, "frequency_cm-1": 15, "speed_km_per_s": 2.6, "lifetime_ps": 190, "percent_of_heat": 1.9}, {"branch": 2, "at": "q = (1/9, 0, 0)", "equivalent_wavevectors": 6, "frequency_cm-1": 15, "speed_km_per_s": 2.6, "lifetime_ps": 190, "percent_of_heat": 1.9}, {"branch": 1, "at": "q = (2/9, 1/9, 1/9)", "equivalent_wavevectors": 24, "frequency_cm-1": 39, "speed_km_per_s": 2.7, "lifetime_ps": 68, "percent_of_heat": 1.8}], "heat_capacity_weighted_anharmonic_linewidth_percent_of_frequency": 0.24, "cubic_forces_at_classical_thermal_displacements_percent_of_harmonic": 13, "four_phonon_percent_of_heat_carrying_phonons_scattering": 6, "tunnelling_percent_of_conductivity": 1}, "ground_state": {"method": "r²SCAN", "program": "dft", "energy_above_hull_meV_per_atom": 0, "magnetic_order": "none"}, "notes_on_the_results": {"notes": ["The conductivity would be 8% higher without four-phonon scattering, and 3% lower in the relaxation-time approximation.", "Our own correction for the longest sound waves, which phono3py's mesh samples poorly, gives 8% of the conductivity.", "By the fitted force constants, the lowest optical mode at Γ is 92 cm⁻¹, with 41% of its kinetic energy on Te, 40% on Sb and 19% on Rh; and the lowest mode of the waves that double the cell, at X, is 63 cm⁻¹, moving the atoms mostly across the wavevector, with 38% of its kinetic energy on Sb, 37% on Te and 24% on Rh. A mode can be low because its atoms are heavy, so these shares needn't show which atom is held most loosely.", "A separate calculation of its harmonic spectrum, by frozen waves, found no imaginary mode at its own wavevectors.", "The remaining notes are on the crystal's structure and ground state.", "Without spin–orbit coupling, a narrow gap in r²SCAN of a compound of Sb, Te, Hg or Tl can be too wide as well as too narrow."]}, "run_times": {"this_property": ["Drawing of randomly displaced supercells: 2 s on 4 vCPUs (AMD EPYC).", "r²SCAN single point, 45 runs: from 7 s (48 atoms, 6 k-points) to 44 s (60 atoms, 2×2×2 k-mesh) on 16 vCPUs, summing to 14 min.", "r²SCAN single point, 3 runs (60 atoms, 12 k-points): 4 s each on one H100 GPU, summing to 11 s.", "r²SCAN single point, 46 runs: from 12 s (36 atoms, 9 k-points) to 4.7 min (60 atoms, 9 k-points) on 4 vCPUs, summing to 40 min.", "r²SCAN DFPT permittivity and Born charges with their ground state (12 atoms, 128 k-points, further k-points of its own for the field's response): 86 s on 4 vCPUs (Intel Xeon 6975P-C).", "phono3py and FourPhonon, phonon Boltzmann transport with three-phonon scattering and randomly sampled four-phonon processes, after a fit of force constants to given forces (12 atoms, 729 three-phonon q-points): 1.9 min on 16 vCPUs (AMD EPYC).", "Together these used 7.0 vCPU-hours and 11 s of an H100."]}}